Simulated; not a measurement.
{"formula": "CaMnGe2", "space_group": "P2_1/m", "property": "electric field gradients and quadrupole couplings", "method": {"name": "r²SCAN", "program": "dft", "known_error": "In our tests on 74 crystals, none a known magnet or with a U, 83 quadrupole couplings lay typically 10% from the measured ones, but small ones can be far off, and in four salts with nearly degenerate d orbitals Fe's Mössbauer splittings were mostly 1.6 to 3 times too large."}, "notes": ["The gradients are for atoms at rest. Vzz is the tensor's principal value of largest size. A coupling is the size of eQVzz/h, for the isotope's tabulated quadrupole moment Q (Stone, IAEA, INDC(NDS)-0833, 2021). A site's number counts its element's sites in the structure's order.", "The gradients are those of the magnetic state, whose order, uneven filling of the orbitals or slight distortion can give a site a gradient or an asymmetry that the structure's symmetry forbids. Where it makes a site's atoms differ, the largest is given. An NQR line leaves out the hyperfine field of that order, which would split it.", "The remaining notes are on the crystal's structure and ground state.", "r²SCAN can give a metal moments that are too large, or that the real one lacks, and can choose the wrong order."], "caution": "Some of these results are doubtful; see the notes after them.", "structure": {"cell": {"a": 4.744, "b": 3.957, "c": 8.761, "beta": 98.91}, "sites": [["Ca", "2e", 0.0599, 0.25, 0.1899], ["Mn", "2e", 0.3824, 0.25, 0.6206], ["Ge", "2e", 0.4624, 0.25, 0.9119], ["Ge", "2e", 0.8488, 0.25, 0.5389]], "relaxed_in": "r²SCAN", "starting_structure": "a calculated one from the Alexandria database"}, "values": {"sites": {"Ca": {"Vzz_1e21_V_per_m2": -1.02, "asymmetry": 0.56, "isotope": "43Ca", "quadrupole_coupling_size_MHz": 1.01, "highest_NQR_line_MHz": 0.209}, "Mn": {"Vzz_1e21_V_per_m2": -4.01, "asymmetry": 0.77, "Vzz_axis": "towards a neighbouring Ge", "isotope": "55Mn", "quadrupole_coupling_size_MHz": 32.0, "highest_NQR_line_MHz": 8.79}, "Ge1": {"Vzz_1e21_V_per_m2": 5.89, "asymmetry": 0.43, "isotope": "73Ge", "quadrupole_coupling_size_MHz": 27.9, "highest_NQR_line_MHz": 4.58}, "Ge2": {"Vzz_1e21_V_per_m2": -6.9, "asymmetry": 0.76, "isotope": "73Ge", "quadrupole_coupling_size_MHz": 32.7, "highest_NQR_line_MHz": 5.19}}}, "ground_state": {"method": "r²SCAN", "program": "dft", "energy_above_hull_meV_per_atom": 98, "magnetic_order": "antiferromagnetic"}, "notes_on_the_results": {"notes": ["By Löwdin's projections, Mn's d orbitals hold 5.67 electrons, and dxy + dx²−y² − (dxz + dyz)/2 − dz² is −0.10, with z along the axis of Vzz. These counts move charge from anions to cations, so they compare only between sites with like neighbours, and to about 0.03 electron. A positive imbalance makes Vzz more positive, but uneven p orbitals, which aren't counted, often outweigh it.", "At Ca, Ge1 and Ge2, a coarser mesh of k-points may change the gradient by up to a quarter, or by 0.04 × 10²¹ V/m² where it is small."]}, "run_times": {"this_property": ["r²SCAN single point with electric field gradients, 2 runs (16 atoms, spin-polarised): 94 s (300 k-points) and 96 s (576 k-points) on 16 vCPUs.", "r²SCAN single point (16 atoms, 288 k-points, spin-polarised): 2.2 min on 16 vCPUs (Intel Xeon).", "Together these used 86 vCPU-minutes."]}}